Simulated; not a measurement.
{"film": "amorphous SiOCN with 11% H", "guest": "Ta", "method": "Plane-wave PAW DFT in our DFT code, at Γ, in fixed periodic cells with one added atom of the guest. Many starts were proposed by a learned potential, and r²SCAN found every structure here, with a cutoff of 330 eV, coarse grids and a held total spin. Energies are single points at those structures, with a free spin and the program's search for lower electronic states, in r²SCAN, r²SCAN+rVV10 and PBEsol at 570 eV, and in HSE06 and DD-PBE0 at 510 eV. (The cutoffs are smooth, and the program's warnings quote their upper ends, 10% higher.) Another method may prefer another site, spin or path than r²SCAN's. DD-PBE0 is PBE0 with 1/ε∞ of exact exchange, here 0.36. A full shell with a wide gap was tested for a magnetic state only in r²SCAN. There is no spin–orbit coupling, and no thermal or zero-point term. A cell's highest filled and lowest empty Kohn–Sham levels are given where they lie at the guest, shifted for its images, which can put them outside the gap.", "cells": "The film is modelled by 5 periodic cells, with no surface, which were chosen from 12 for a low energy and a wide gap. Each was built from chosen groups, with no dangling bond, by Wooten, Winer and Weaire's bond switching on our own rough springs, at a chosen 2.25 g/cm³, so its chemistry is assumed, and a deposited film has more defects. The learned potential PET-MAD-S 1.6 then relaxed each, with or without a brief anneal, and kept whichever of 40 or more local disturbances lowered it, and r²SCAN+rVV10 relaxed it to zero stress. This record uses 3 of them.", "check_against_measurements": "We found no measured energy of solution or charge level to check these against. Ten ions' bonds in silica, two silicate glasses and As₂Se₃ were a mean of 3.7% from those in X-ray absorption, and mostly too long, which missed our mark of 3%. The measured ions have compensating charges nearby, which these lack, and six are in a glass of another composition.", "known_errors": "Cells scatter by a median 0.14 eV, and in 10 trials another seed's first search moved the stablest energy by a mean of 0.15 eV (each about 6% of a typical one), and at worst by 0.65 eV. In cells four times as large, 9 energies at charge +1 moved by a mean of 0.02 eV (about 1%), 16 at +2 by 0.10 eV (2%), and 10 at higher charges by 0.25 eV (5%), and at worst by 0.53 eV. About a tenth of charged sites have a potential that is centred away from the guest, and can be further off. VASP's r²SCAN, at the same structures, differed from 21 energies of solution by a mean of 0.04 eV (1.5%). A search twice as hard found a site over 0.1 eV lower for 16 of 81 charges, and ended that much higher for 3. Real films have rarer and deeper sites, and other defects, than a few small cells do, and their density may differ.", "film_alone": {"atoms_in_a_cell": {"Si": 40, "O": 40, "N": 18, "C": 10, "H": 14}, "density_g_per_cm3": 2.35, "r²SCAN_permittivity_at_Γ_as_a_median_of_three_cells": {"static": 4.79, "optical": 2.75}, "gap_at_Γ_eV": {"r²SCAN": 4.75, "r²SCAN+rVV10": 4.66, "PBEsol": 4.15, "HSE06": 5.63, "DD-PBE0": 7.36}}, "definitions": "An energy of solution is that of moving one atom from its own crystal (bcc Ta, relaxed in each semilocal method on a dense mesh), or from the vacuum, to the lowest site found in a cell. Any electrons go to or from the middle of that method's gap. A real contact sets another Fermi level, and each eV higher adds the charge × 1 eV, so a negative energy needn't mean that the metal dissolves. A charge is the whole cell's, and needn't be the guest's oxidation state. Its images are corrected by Kumagai and Oba's scheme. Charges from 0 to +3 were tried. A learned potential relaxed over 100 starts in a cell, in its voids and its bonds, and at each charge r²SCAN relaxed the lowest few and some others. In cell 1 r²SCAN also started from low sites found there for Tl. The guest replaces no atom, so a slow reaction with the film could end lower. A charge has values only if r²SCAN leaves no loose electron, hole or spin in the film in at least half of the cells, though the film's own bonds may take up or give a pair of electrons. A level under 0 or over the gap lies in a band. Two of the film's atoms count as bonded up to 0.33 Å over their covalent radii's sum, unless both are Si, Ge, B or P and they share two or more N, O or C neighbours. A bond is listed as broken or made only if their distance also changes by over 0.5 Å, and a metal's contacts with metals, Si or Ge aren't listed.", "stablest_charge_at_mid-gap": {"r²SCAN": "0", "r²SCAN+rVV10": "0", "PBEsol": "0", "HSE06": "0", "DD-PBE0": "0"}, "its_mean_energy_of_solution_eV": {"from_its_crystal": {"r²SCAN": 1.56, "r²SCAN+rVV10": 1.53, "PBEsol": 2.13}, "from_the_free_atom": {"r²SCAN": -6.36, "r²SCAN+rVV10": -6.77, "PBEsol": -6.8, "HSE06": -5.82, "DD-PBE0": -5.77}}, "references'_moments_μB": {"the_free_atom": 3.0}, "mean_charge_levels_over_the_valence_edge_eV": {"r²SCAN": {"+3/+1": 0.64, "+1/0": 2.04}, "r²SCAN+rVV10": {"+3/+1": 0.64, "+1/0": 2.04}, "PBEsol": {"+3/+1": 0.57, "+1/0": 2.0}, "HSE06": {"+3/+1": 1.36, "+1/0": 2.68}, "DD-PBE0": {"+3/+1": 2.34, "+1/0": 3.55}}, "methods_agree_on": {"the_stablest_charge": true, "the_sign_from_its_crystal": true, "the_sign_from_the_free_atom": true}, "by_charge": {"0": {"mean_from_its_crystal_eV": {"r²SCAN": 1.56, "r²SCAN+rVV10": 1.53, "PBEsol": 2.13}, "mean_from_the_free_atom_eV": {"r²SCAN": -6.36, "r²SCAN+rVV10": -6.77, "PBEsol": -6.8, "HSE06": -5.82, "DD-PBE0": -5.77}, "r²SCAN_lowest_sites": {"cell 1": {"from_its_crystal_eV": 2.43, "film's_bonds_changed": {"broken": {"N–H": 2}}, "neighbours_Å": "H 1.75, H 1.77, N 1.98, N 2.04, O 2.71", "guest's_Bader_charge_e": 2.09, "cell's_moment_μB": 1.0, "guest's_Hirshfeld_moment_μB": 0.77, "highest_filled_level": {"over_the_film's_valence_edge_eV": 1.85, "share_on_the_guest": 0.57}, "lowest_empty_level": {"over_the_film's_valence_edge_eV": 3.56, "share_on_the_guest": 0.54}, "atoms_within_3.6_Å_of_the_guest_xyz": "H 0.13 -0.78 1.56; H -1.00 -1.12 -0.94; N -0.90 1.29 1.21; N 1.38 1.05 -1.07; O 1.41 -2.31 0.01; Si 2.95 1.07 -0.32; Si -1.90 2.50 0.52; Si -0.53 1.13 2.95; Si 0.98 1.54 -2.70; O -0.55 1.07 -3.07; Si 2.72 -1.84 0.90; H -0.21 -2.71 2.09; H -1.54 -0.92 3.03; O -1.24 3.23 -0.79; N 3.52 -0.38 0.47"}, "cell 2": {"from_its_crystal_eV": 2.16, "film's_bonds_changed": {"broken": {"N–H": 2}}, "neighbours_Å": "H 1.74, H 1.76, N 2.00, N 2.04, O 2.39", "guest's_Bader_charge_e": 2.03, "cell's_moment_μB": 1.0, "guest's_Hirshfeld_moment_μB": 0.85, "highest_filled_level": {"over_the_film's_valence_edge_eV": 1.8, "share_on_the_guest": 0.62}, "lowest_empty_level": {"over_the_film's_valence_edge_eV": 3.87, "share_on_the_guest": 0.43}, "atoms_within_3.6_Å_of_the_guest_xyz": "H -1.55 0.74 -0.26; H 0.21 1.22 -1.26; N -0.32 -1.82 -0.77; N 1.12 0.73 1.54; O 0.81 -1.77 1.40; Si 1.70 -0.73 2.26; H 1.68 1.42 -2.00; Si 0.36 -2.95 0.36; O -1.24 1.24 2.62; Si 0.28 1.81 2.60; Si -1.31 -2.03 -2.16"}, "cell 3": {"from_its_crystal_eV": 0.1, "film's_bonds_changed": {"broken": {"Si–O": 5, "Si–C": 1, "C–H": 1}, "made": {"Si–C": 2, "Si–O": 2, "Si–H": 1}}, "neighbours_Å": "O 1.86, O 1.93, O 1.94, O 2.31, Si 2.50", "guest's_Bader_charge_e": 2.28, "cell's_moment_μB": 1.0, "guest's_Hirshfeld_moment_μB": 0.69, "highest_filled_level": {"over_the_film's_valence_edge_eV": 2.77, "share_on_the_guest": 0.56}, "lowest_empty_level": {"over_the_film's_valence_edge_eV": 4.43, "share_on_the_guest": 0.51}, "atoms_within_3.6_Å_of_the_guest_xyz": "O -1.69 0.57 -0.54; O 0.04 -1.19 1.52; O 0.66 -0.84 -1.62; O 2.09 0.76 0.63; Si 1.44 2.01 -0.36; H -1.49 2.50 0.40; Si -0.50 -1.72 -2.38; H -1.11 -2.63 -1.40; Si -2.69 0.55 -1.85; O -2.69 -1.84 0.69; H -1.58 2.13 2.12; Si 0.02 -2.57 2.37; C -1.46 2.94 1.40"}}}, "+1": {"mean_from_its_crystal_eV": {"r²SCAN": 1.89, "r²SCAN+rVV10": 1.82, "PBEsol": 2.2}, "mean_from_the_free_atom_eV": {"r²SCAN": -6.03, "r²SCAN+rVV10": -6.48, "PBEsol": -6.73, "HSE06": -5.68, "DD-PBE0": -5.65}, "r²SCAN_lowest_sites": {"cell 1": {"from_its_crystal_eV": 3.19, "charge_correction_in_that_eV": 0.35, "film's_bonds_changed": {"broken": {"N–H": 2}}, "neighbours_Å": "H 1.71, H 1.75, N 1.92, N 1.97, O 2.50", "guest's_Bader_charge_e": 2.4, "cell's_moment_μB": 0, "lowest_empty_level": {"over_the_film's_valence_edge_eV": 1.65, "share_on_the_guest": 0.53}, "atoms_within_3.6_Å_of_the_guest_xyz": "H 0.38 -0.58 1.56; H -1.32 -0.77 -0.84; N -0.96 1.25 1.10; N 1.27 1.05 -1.08; O 1.25 -2.17 0.00; Si 2.89 1.12 -0.35; Si -0.61 1.15 2.93; Si -1.99 2.52 0.45; Si 0.88 1.57 -2.75; Si 2.64 -1.82 0.88; O -0.64 1.08 -3.10; H -0.32 -2.66 2.10; N 3.39 -0.33 0.46; H -1.79 -0.82 2.92; O 2.08 -1.55 2.43"}, "cell 2": {"from_its_crystal_eV": 2.56, "charge_correction_in_that_eV": 0.36, "film's_bonds_changed": {"broken": {"N–H": 2}}, "neighbours_Å": "H 1.74, H 1.75, N 1.98, N 2.01, O 2.27, O 2.38", "guest's_Bader_charge_e": 2.48, "cell's_moment_μB": 0, "lowest_empty_level": {"over_the_film's_valence_edge_eV": 1.66, "share_on_the_guest": 0.57}, "atoms_within_3.6_Å_of_the_guest_xyz": "H 0.48 0.90 -1.40; H -1.51 0.79 -0.38; N -0.06 -1.66 -1.07; N 1.53 0.74 1.07; O 1.08 -1.70 1.06; O -0.73 1.03 2.01; Si 2.14 -0.71 1.83; Si 0.73 1.84 2.16; Si 0.71 -2.89 -0.05; Si -0.95 -1.93 -2.56; O -2.71 -0.38 2.20; H 2.07 1.55 -2.49"}, "cell 3": {"from_its_crystal_eV": -0.08, "charge_correction_in_that_eV": 0.38, "film's_bonds_changed": {"broken": {"Si–O": 5, "Si–C": 1, "C–H": 1}, "made": {"Si–C": 2, "Si–O": 2, "Si–H": 1}}, "neighbours_Å": "O 1.82, O 1.85, O 1.89, O 2.18", "guest's_Bader_charge_e": 2.65, "cell's_moment_μB": 0, "highest_filled_level": {"over_the_film's_valence_edge_eV": -0.63, "share_on_the_guest": 0.18}, "lowest_empty_level": {"over_the_film's_valence_edge_eV": 2.43, "share_on_the_guest": 0.55}, "atoms_within_3.6_Å_of_the_guest_xyz": "O 0.43 -0.98 -1.47; O -1.70 0.52 -0.50; O -0.17 -1.07 1.55; O 1.92 0.80 0.65; Si 1.36 2.14 -0.31; H -1.60 2.54 0.45; Si -0.74 -1.81 -2.39; Si -2.80 0.59 -1.78; H -1.34 -2.76 -1.46; O -2.83 -1.80 0.71; Si -0.16 -2.48 2.42; H -1.70 2.18 2.18; Si 3.42 0.11 0.95; N 3.10 -1.57 0.76"}}}, "+2": {"mean_from_its_crystal_eV": {"r²SCAN": 3.83, "r²SCAN+rVV10": 3.71, "PBEsol": 3.96}, "mean_from_the_free_atom_eV": {"r²SCAN": -4.09, "r²SCAN+rVV10": -4.59, "PBEsol": -4.97, "HSE06": -4.09, "DD-PBE0": -4.27}, "r²SCAN_lowest_sites": {"cell 1": {"from_its_crystal_eV": 4.27, "charge_correction_in_that_eV": 1.25, "film's_bonds_changed": {"broken": {"Si–O": 1, "N–H": 1}, "made": {"Si–O": 1}}, "neighbours_Å": "H 1.73, O 1.90, N 2.04, O 2.16, O 2.29, N 2.71", "guest's_Bader_charge_e": 2.31, "cell's_moment_μB": 1.0, "guest's_Hirshfeld_moment_μB": 0.82, "highest_filled_level": {"over_the_film's_valence_edge_eV": 0.41, "share_on_the_guest": 0.64}, "lowest_empty_level": {"over_the_film's_valence_edge_eV": 2.23, "share_on_the_guest": 0.59}, "atoms_within_3.6_Å_of_the_guest_xyz": "H 0.87 1.22 -0.86; O -0.17 0.72 1.75; N 0.60 -1.54 -1.20; O -2.01 0.20 -0.76; O 1.96 -0.84 0.81; N -1.73 -1.71 1.19; Si 2.12 -1.95 -0.52; Si -2.86 -0.58 0.51; H -1.65 -2.56 0.64; Si 0.13 -1.45 -2.87; Si 1.97 -1.05 2.45; Si -0.88 0.93 3.24; N 0.18 0.21 -3.56; O 1.04 3.43 0.31"}, "cell 2": {"from_its_crystal_eV": 4.46, "charge_correction_in_that_eV": 1.16, "film's_bonds_changed": {"broken": {"Si–C": 1, "Si–O": 1, "Si–N": 2}, "made": {"Si–O": 2, "Si–C": 1}}, "neighbours_Å": "O 1.95, N 2.00, N 2.02, O 2.27, O 2.39, Si 2.44", "guest's_Bader_charge_e": 2.16, "cell's_moment_μB": 1.0, "guest's_Hirshfeld_moment_μB": 0.7, "highest_filled_level": {"over_the_film's_valence_edge_eV": 1.07, "share_on_the_guest": 0.58}, "lowest_empty_level": {"over_the_film's_valence_edge_eV": 2.4, "share_on_the_guest": 0.47}, "atoms_within_3.6_Å_of_the_guest_xyz": "O 1.39 0.91 1.03; N -1.27 1.28 -0.86; N -0.64 -1.80 0.65; O 1.56 -1.50 -0.69; O 1.22 1.29 -1.60; Si -1.47 0.77 1.79; Si 0.48 -2.71 -0.23; Si -0.24 1.94 -2.07; Si 1.03 1.93 2.22; O -3.09 1.06 0.97; Si -2.78 1.98 -0.46; C -0.79 2.46 2.31; Si 3.20 -1.28 -0.52; Si -1.64 -2.50 1.86; O 3.44 0.28 -0.80; Si 2.84 1.66 -1.36"}, "cell 3": {"from_its_crystal_eV": 2.76, "charge_correction_in_that_eV": 1.4, "film's_bonds_changed": {"broken": {"Si–O": 5, "Si–C": 1, "C–H": 1}, "made": {"Si–C": 2, "Si–O": 2, "Si–H": 1}}, "neighbours_Å": "O 1.81, O 1.84, O 1.84, O 2.14", "guest's_Bader_charge_e": 2.77, "cell's_moment_μB": 1.0, "guest's_Hirshfeld_moment_μB": 0.29, "lowest_empty_level": {"over_the_film's_valence_edge_eV": 0.13, "share_on_the_guest": 0.3}, "atoms_within_3.6_Å_of_the_guest_xyz": "O 0.38 -1.03 -1.44; O -0.26 -1.09 1.46; O -1.65 0.59 -0.57; O 1.88 0.87 0.52; Si 1.59 2.30 -0.31; H -1.63 2.60 0.34; Si -0.77 -1.83 -2.43; Si -2.80 0.62 -1.84; O -2.86 -1.78 0.62; Si -0.20 -2.51 2.38; N 3.04 -1.54 0.65; H -1.74 2.19 2.06; H -1.37 -2.81 -1.53; Si 3.43 0.11 0.86"}}}, "+3": {"mean_from_its_crystal_eV": {"r²SCAN": 5.36, "r²SCAN+rVV10": 5.21, "PBEsol": 5.22}, "mean_from_the_free_atom_eV": {"r²SCAN": -2.55, "r²SCAN+rVV10": -3.09, "PBEsol": -3.72, "HSE06": -2.77, "DD-PBE0": -2.97}, "r²SCAN_lowest_sites": {"cell 1": {"from_its_crystal_eV": 6.45, "charge_correction_in_that_eV": 2.87, "film's_bonds_changed": {"broken": {"Si–O": 1, "N–H": 1}, "made": {"Si–O": 1}}, "neighbours_Å": "H 1.73, O 1.87, N 2.00, O 2.15, O 2.17, N 2.30", "guest's_Bader_charge_e": 2.71, "cell's_moment_μB": 0, "lowest_empty_level": {"over_the_film's_valence_edge_eV": 0.34, "share_on_the_guest": 0.58}, "atoms_within_3.6_Å_of_the_guest_xyz": "H 0.09 1.43 -0.97; O -0.01 0.84 1.68; N 0.73 -1.31 -1.32; O -1.93 0.35 -0.88; O 1.95 -0.65 0.70; N -1.55 -1.39 0.97; H -1.52 -2.27 0.44; Si -2.84 -0.35 0.36; Si 2.25 -1.78 -0.65; Si 2.06 -0.86 2.36; Si 0.22 -1.22 -3.02; Si -0.76 1.12 3.16; Si -1.30 -1.65 2.86; N -3.16 0.92 1.43"}, "cell 2": {"from_its_crystal_eV": 5.65, "charge_correction_in_that_eV": 2.66, "film's_bonds_changed": {"broken": {"Si–C": 1, "Si–O": 1, "Si–N": 2}, "made": {"Si–O": 2, "Si–C": 1}}, "neighbours_Å": "O 1.86, N 1.96, N 1.99, O 2.20, O 2.32, Si 2.50", "guest's_Bader_charge_e": 2.52, "cell's_moment_μB": 0, "lowest_empty_level": {"over_the_film's_valence_edge_eV": 0.7, "share_on_the_guest": 0.58}, "atoms_within_3.6_Å_of_the_guest_xyz": "O 1.22 0.86 1.11; N -1.30 1.19 -0.85; N -0.72 -1.74 0.62; O 1.47 -1.49 -0.69; O 1.16 1.24 -1.57; Si -1.51 0.79 1.83; Si 0.40 -2.73 -0.22; Si -0.28 1.92 -2.07; Si 0.95 1.97 2.30; O -3.10 1.02 0.98; Si 3.14 -1.30 -0.54; Si -2.82 1.93 -0.46; O 3.36 0.27 -0.78; C -0.84 2.46 2.34; Si 2.80 1.65 -1.38; Si -1.71 -2.49 1.86"}, "cell 3": {"from_its_crystal_eV": 4.0, "charge_correction_in_that_eV": 2.89, "film's_bonds_changed": {"broken": {"Si–O": 5, "Si–C": 1, "C–H": 1}, "made": {"Si–O": 3, "Si–C": 2, "Si–H": 1}}, "neighbours_Å": "O 1.80, O 1.81, O 1.85, O 2.10", "guest's_Bader_charge_e": 2.92, "cell's_moment_μB": 0, "lowest_empty_level": {"over_the_film's_valence_edge_eV": 0.56, "share_on_the_guest": 0.59}, "atoms_within_3.6_Å_of_the_guest_xyz": "O 0.28 -1.07 -1.42; O -0.38 -1.11 1.38; O -1.60 0.69 -0.61; O 1.80 1.02 0.39; Si -0.90 -1.84 -2.42; H -1.86 2.63 0.28; N 2.86 -1.51 0.60; Si 3.30 0.12 0.80; Si 2.16 2.66 0.00; Si -0.35 -2.52 2.34; Si -2.86 0.66 -1.84; O -3.00 -1.75 0.59; H -1.50 -2.81 -1.53; H -1.95 2.20 2.00; O 0.88 3.45 0.45"}}}}, "doubts": ["Some of these results are doubtful; see the notes after them."], "notes_on_the_results": {"doubts": ["No lower charge than the stablest was tried."]}, "run_times": ["the guest's starting places, by geometry alone, 3 runs: 12 to 14 s each on 4 vCPUs (AMD EPYC 9755).", "relaxations with a learned potential, and not DFT, 24 runs (123 atoms): 6 to 27 s each on one shared H100.", "relaxations at each charge, in r²SCAN at the searches' cutoff, in our DFT code, 3 runs (123 atoms): 218 to 361 s each on one H100.", "relaxations at each charge, in r²SCAN at the searches' cutoff, in our DFT code, 8 runs (123 atoms): 512 to 1,481 s each on 4 vCPUs (AMD EPYC, AMD EPYC 9755).", "single points in r²SCAN, then r²SCAN+rVV10, then PBEsol, with the search for lower states, in our DFT code, 15 runs (122 to 123 atoms): 45 to 361 s each on 8 vCPUs (AMD EPYC, AMD EPYC 9755).", "single points in HSE06, then DD-PBE0, with the search for lower states, in our DFT code, 3 runs (122 atoms): 16 to 19 s each on one H200.", "relaxations of the film with the guest taken out, in r²SCAN at the searches' cutoff, in our DFT code, 3 runs (122 atoms): 406 to 998 s each on 4 vCPUs (AMD EPYC, AMD EPYC 9755).", "single points in r²SCAN, with the search for lower states, in our DFT code, 3 runs (122 atoms): 57 to 256 s each on 8 vCPUs (AMD EPYC 9755).", "single points in HSE06, then DD-PBE0, with the search for lower states, in our DFT code, 12 runs (123 atoms): 29 to 59 s each on one H100.", "the free atom in r²SCAN, in our DFT code (1 atoms): 185 s on 8 vCPUs (Intel Xeon).", "the free atom in r²SCAN+rVV10, in our DFT code (1 atoms): 312 s on 8 vCPUs (Intel Xeon).", "the free atom in PBEsol, in our DFT code (1 atoms): 91 s on 8 vCPUs (AMD EPYC).", "the free atom in HSE06, in our DFT code (1 atoms): 146 s on 8 vCPUs (AMD EPYC).", "the free atom in DD-PBE0, in our DFT code (1 atoms): 250 s on 8 vCPUs (AMD EPYC 9755).", "the guest's own crystal, relaxed in r²SCAN, in our DFT code (1 atoms): 25 s on 8 vCPUs (Intel Xeon).", "the guest's own crystal, relaxed in r²SCAN+rVV10, in our DFT code (1 atoms): 25 s on 8 vCPUs (Intel Xeon).", "the guest's own crystal, relaxed in PBEsol, in our DFT code (1 atoms): 19 s on 8 vCPUs (AMD EPYC)."]}